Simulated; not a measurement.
{"formula": "Tl2PaBr6", "space_group": "P2_1/c", "property": "magnetic ground state among collinear orders", "method": {"name": "r²SCAN+rVV10", "program": "dft", "known_error": "On compounds of Ce, Yb and the actinides in our tests, it told rightly whether a magnet has a net moment or is an antiferromagnet in 29 of 41, and gave moments to 30 of 43 that have no magnetic order. Its competing phases and elements may have used any of our builds. Put on one zero, their energies agreed within 0.13 meV per atom in nine of ten, but about one magnetic run in fifty ended in another state."}, "notes": ["The moments are spins alone, and a site's is that within a sphere whose radius is about 0.4 of its atom's shortest bond.", "The values with spin–orbit coupling rest on a further run, with no atom moved and the spins started along c. All the others leave it out.", "Few compounds of Pa have been made, so a missing competing phase is likelier than usual.", "A partly filled 5f shell has several states in r²SCAN, and a calculation can end in one that is up to 0.1 eV per atom above the lowest, with another gap and another ranking of the magnetic orders.", "The moments on protactinium are the spins alone, without the orbital moment, which opposes the spin and is usually as large or larger. The real moments on protactinium, and their order, may be quite different, or they may vanish.", "r²SCAN puts the filled 5f levels of protactinium too high and the empty ones too low, so the real gap may be much wider than r²SCAN's, as it was by 1.5 to 2 eV in our tests of three dioxides.", "With spin–orbit coupling a gap in r²SCAN+rVV10 is usually too narrow, so it needn't be nearer the real one than the gap without."], "caution": "Some of these results are doubtful; see the notes after them.", "values": {"magnetic_order": "ferromagnetic", "kind_of_order_is_decided_in_this_method": false, "net_moment_μB_per_formula_unit": 1.0, "magnetisation_T": 0.037, "site_moments_μB": {"Pa": 0.96}, "with_spin_orbit": {"sizes_of_spin_moments_μB": {"Pa": 0.89}, "net_spin_moment_μB_per_formula_unit": 0.94}, "without_it_on_the_same_k_points": {"sizes_of_spin_moments_μB": {"Pa": 0.96}, "net_spin_moment_μB_per_formula_unit": 1.0}, "list_of_orders": [{"order": "spins opposed in none of the Pa–Pa pairs at 7.41 Å and all at 7.54 Å", "energy_meV_per_magnetic_atom": -0.1}, {"order": "spins opposed in none of the Pa–Pa pairs at 7.41 Å and half at 7.54 Å", "energy_meV_per_magnetic_atom": -0.1}, {"order": "spins opposed in all of the Pa–Pa pairs at 7.41 Å and half at 7.54 Å", "energy_meV_per_magnetic_atom": 0.0}, {"order": "spins opposed in all of the Pa–Pa pairs at 7.41 Å and all at 7.54 Å", "energy_meV_per_magnetic_atom": 0.0}, {"order": "parallel spins", "energy_meV_per_magnetic_atom": 0}]}, "structure": {"cell": {"a": 7.413, "b": 7.971, "c": 12.792, "beta": 124.17}, "sites": [["Tl", "4e", 0.278, 0.0826, 0.7524], ["Pa", "2a", 0, 0, 0], ["Br", "4e", 0.167, 0.0132, 0.2575], ["Br", "4e", 0.2313, 0.7018, 0.0424], ["Br", "4e", 0.3545, 0.1909, 0.0436]], "relaxed_in": "r²SCAN+rVV10", "starting_structure": "a calculated one from the Alexandria database"}, "ground_state": {"method": "r²SCAN+rVV10", "program": "dft", "energy_above_hull_meV_per_atom": 0}, "notes_on_the_results": {"notes": ["By their coarse meshes of k-points, the list's energies can be several meV off.", "The magnetic order is undecided, since the lowest states are too close to rank with confidence. One of them has opposed spins and no net moment, and the values are for another. The spins lie 7.4 Å or more apart and hardly couple, so they would be paramagnetic at all but the lowest temperatures.", "No state is clearly lower than this one, of those found from seven collinear starts. The list's distances and energies, per Pa, are from rougher runs with fewer k-points, on the structure relaxed from parallel spins. With the full k-points, and relaxed only where that promised a gain, the best other state lies 0.1 meV per Pa lower. That is so slight that parallel spins are shown by convention. The gap depends on the order: in r²SCAN+rVV10 and on the same k-points, another state, with opposed spins and no net moment, has a gap that is 0.06 eV wider. The list leaves out further states, from 0.0 up."]}}